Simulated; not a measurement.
{"formula": "CdS", "space_group": "F-43m", "property": "relaxed structure and ground state", "method": {"name": "B3LYP", "program": "dft", "in_general": "The crystal is relaxed with density functional theory in a plane-wave PAW code, using B3LYP, a hybrid functional that was fitted to molecules, with a fifth of exact exchange, with spin. DFT starts from a learned potential's guess (PET-MAD or PET-OMat) where that lies near the starting structure, and from the starting structure too where the guess goes far. A few collinear magnetic orders are tried wherever a moment survives, and the relaxation keeps the starting symmetry unless such an order lowers it. All this is at 0 K, for perfectly ordered crystals, without zero-point energy, spin–orbit coupling, a Hubbard U or long-range dispersion forces. Here r²SCAN relaxes each crystal first and searches its magnetic orders. B3LYP then relaxes it again on a coarser k-mesh, and its energy is corrected to the usual mesh by the change that r²SCAN shows between the two. In HSE06, where we tested it, that leaves an error of about 2 meV per atom in an insulator, and up to 20 in a metal. Where both functionals give a crystal no moments and a gap of over 0.15 eV, and r²SCAN shows that the coarser mesh displaces its structure, that is corrected in the same way."}, "structure": {"cell": {"a": 5.974}, "sites": [["Cd", "4a", 0, 0, 0], ["S", "4c", 0.25, 0.25, 0.25]], "relaxed_in": "B3LYP", "starting_structure": "a measured one from the Crystallography Open Database", "before_relaxation": {"space_group": "F-43m", "cell": {"a": 5.81}, "sites": [["Cd", "4a", 0, 0, 0], ["S", "4c", 0.25, 0.25, 0.25]]}}, "values": {"volume_Å3_per_atom": 26.64, "density_g_per_cm3": 4.5, "formation_energy_eV_per_atom": -0.829, "band_gap_eV": 2.2, "least_direct_gap_eV": 2.2, "magnetic_order": "none"}, "measured": ["Measured at an unlisted temperature: a = 5.810 Å (Angewandte Chemie (German Edition) 46, 538, 1933; COD 1011251). Cells that old were often given in kX units, and so may be 0.2% too short. The relaxed volume is 8.7% larger."], "notes_on_the_results": {"notes": ["Relaxed CdS: space group F-43m, 2 atoms in the primitive cell, 26.64 Å³ per atom, 4.50 g/cm³", "Neighbours: Cd has 4 S at 2.59 Å [CdS₄ tetrahedron]. S has 4 Cd at 2.59 Å.", "Formation energy: −0.829 eV per atom, from hcp Cd (space group P6_3/mmc) and orthorhombic S₈ (space group Fddd).", "Magnetism: no moments.", "r²SCAN had relaxed the crystal to 25.39 Å³ per atom.", "Band gap (B3LYP): 2.20 eV, direct, at Γ. On this structure r²SCAN's gap is 1.43 eV, and direct."]}, "run_times": {"this_calculation": ["r²SCAN single point, 4 runs (2 atoms): from 1 s to 4 s (both of those: 9×9×9 k-mesh) on 4 vCPUs, summing to 9 s.", "r²SCAN relaxation (2 atoms, 6×6×6 k-mesh, 3 steps): 2 s on 4 vCPUs (AMD EPYC).", "B3LYP relaxation (2 atoms, 5×5×5 k-mesh, 3 steps): 7 s on 16 vCPUs (AMD EPYC).", "r²SCAN single point with band energies, 2 runs (2 atoms, 6×6×6 k-mesh): 1 s (bands at 2 k-points) and 2 s (bands at 45 k-points) on 4 vCPUs (Intel Xeon).", "B3LYP single point with band energies (2 atoms, 7×7×7 k-mesh, bands at 1 k-point): 7 s on 16 vCPUs (AMD EPYC).", "Together these used 4.7 vCPU-minutes."]}}